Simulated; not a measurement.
{"formula": "C16H16", "space_group": "P2_1/c", "property": "relaxed structure and formation energy", "method": {"name": "r²SCAN+rVV10", "program": "dft", "known_error": "On molecular and organic crystals with hydrogen in our tests, none with a Hubbard U, it put 14 formation energies 0.1 eV per atom below their measured enthalpies, and made volumes 5% too small, on average. Its competing phases and elements may have used any of our builds. Put on one zero, their energies agreed within 0.13 meV per atom in nine of ten, but about one magnetic run in fifty ended in another state."}, "notes": ["A learned potential took the relaxation's first steps, and DFT finished it. No distortion of lower symmetry was looked for, except any that an order of spins or orbitals brings, so the crystal may be unstable against one.", "The hull is built from a list of measured and predicted phases of these elements, in the same method. Most of those were relaxed by a learned potential and then loosely by DFT, which in a few left the potential's cell as it was.", "The formation energy leaves out zero-point energy, which matters with so much hydrogen.", "The cohesive energy is relative to free atoms, and not to free molecules.", "An organic compound can lie far above the hull and still keep, since its bonds change only over high barriers.", "The groups are judged by their atoms' distances, and leave out bonds to metals.", "A label such as C1 counts that element's sites, in the structure's order.", "The formation energy is relative to graphite and H₂ molecules.", "In a crystal of molecules, the gap in r²SCAN+rVV10 was typically 35 to 45% narrower than by G₀W₀ in our tests."], "values": {"formation_energy_eV_per_atom": -0.071, "energy_above_hull_meV_per_atom": 90, "cohesive_energy_eV_per_atom": 5.09, "band_gap_eV": 2.63, "gap_is_direct": true, "least_direct_gap_eV": 2.63, "density_g_per_cm3": 1.32, "volume_Å3_per_atom": 8.2, "magnetic_order": "none", "covalent_groups_of_non_metals_per_formula_unit": {"C16H16": 1}, "dimensions_of_bonding": 0, "is_polar": false, "nearest_neighbours_Å": {"C–H": 1.09, "C–C": 1.38}, "neighbours": {"C1 and C2": "1 H at 1.09 Å and 2 C at 1.38 to 1.41 Å (C–C–C 121°)", "C3, C4 and C5": "3 C at 1.38 to 1.51 Å", "C6, C7 and C8": "2 H at 1.09 to 1.10 Å (106 to 107° apart) and 2 C at 1.50 to 1.52 Å (C–C–C 109 to 112°)", "H1, H2, H3, H4, H5, H6, H7 and H8": "1 C at 1.09 to 1.10 Å"}, "lowest_mixture_of_other_formulas": [{"formula": "CH4", "space_group": "I-43m", "share_of_atoms": 0.625, "formation_energy_eV_per_atom": -0.258, "structure_is_from": "the Materials Project"}, {"formula": "C", "share_of_atoms": 0.375}], "energy_above_that_mixture_meV_per_atom": 90}, "measured": ["Measured at 296 K: a = 4.837 Å, b = 12.539 Å, c = 9.321 Å and β = 93.03° (Acta Crystallographica C, 1996; COD 2005766). The relaxed volume is 7.1% smaller. In the measured cell, the relaxed fractional coordinates put every atom but H within 0.09 Å of its measured place, and every H within 0.23 Å. A measured place of H is often rough, above all where it was found with X-rays, which hardly see H and put it too near the atom that it is bonded to.", "Measured: volume 8.82 Å³/atom (296 K, diffraction)."], "structure": {"cell": {"a": 4.729, "b": 12.163, "c": 9.144, "beta": 94.18}, "sites": [["C", "4e", 0.0901, 0.2032, 0.4882], ["C", "4e", 0.0893, 0.6877, 0.8976], ["C", "4e", 0.0926, 0.0079, 0.4422], ["C", "4e", 0.1805, 0.5844, 0.8609], ["C", "4e", 0.1845, 0.1159, 0.4095], ["C", "4e", 0.3362, 0.0465, 0.1706], ["C", "4e", 0.3697, 0.5681, 0.7371], ["C", "4e", 0.3835, 0.1323, 0.2911], ["H", "4e", 0.1222, 0.0555, 0.1167], ["H", "4e", 0.1589, 0.2143, 0.9619], ["H", "4e", 0.1548, 0.7583, 0.8355], ["H", "4e", 0.325, 0.6321, 0.6545], ["H", "4e", 0.3603, 0.2155, 0.2473], ["H", "4e", 0.3976, 0.6251, 0.1611], ["H", "4e", 0.4084, 0.0792, 0.7212], ["H", "4e", 0.4868, 0.059, 0.087]], "relaxed_in": "r²SCAN+rVV10", "before_relaxation": {"source": "a measured one from the Crystallography Open Database", "space_group": "P2_1/c", "cell": {"a": 4.837, "b": 12.539, "c": 9.321, "beta": 93.03}, "sites": [["C", "4e", 0.0865, 0.197, 0.489], ["C", "4e", 0.0903, 0.6811, 0.8981], ["C", "4e", 0.0907, 0.008, 0.4429], ["C", "4e", 0.1788, 0.5816, 0.8621], ["C", "4e", 0.1799, 0.1134, 0.4105], ["C", "4e", 0.3345, 0.0462, 0.1752], ["C", "4e", 0.3672, 0.5646, 0.7399], ["C", "4e", 0.3766, 0.1296, 0.2925], ["H", "4e", 0.14, 0.054, 0.125], ["H", "4e", 0.142, 0.23, 0.966], ["H", "4e", 0.149, 0.742, 0.844], ["H", "4e", 0.327, 0.62, 0.666], ["H", "4e", 0.35, 0.203, 0.256], ["H", "4e", 0.428, 0.622, 0.164], ["H", "4e", 0.436, 0.075, 0.72], ["H", "4e", 0.464, 0.057, 0.102]]}}, "notes_on_the_results": {"notes": ["Its volume ends 7% smaller than in the measured structure from which it began. The calculation leaves out thermal and zero-point expansion.", "The strongest bonds, judged by their lengths, form separate C₁₆H₁₆ groups, and the shortest contact between those is H–H at 2.15 Å. Between atoms other than H it is C–C at 3.49 Å.", "Another structure of this formula, one from the Materials Project in space group P-3m1, whose strongest bonds, judged by their lengths, form layers, lies 50 meV per atom below the crystal. That structure has a formation energy of −0.122 eV per atom and 6.4 Å³ per atom, and is listed with 4 atoms in its primitive cell. On its own mesh of k-points, that structure's gap is 3.8 eV in r²SCAN+rVV10.", "No moments survive from a start with parallel spins.", "The band gap is direct, at the zone-boundary point k = (0.5, 0, 0). Here k is in the reciprocal axes of the conventional cell."]}, "run_times": {"relaxation_and_ground_state": ["The learned potential PET-MAD, first guess at the structure, which DFT may not use (64 atoms): 32 s on 4 vCPUs (AMD EPYC).", "r²SCAN+rVV10 single point (64 atoms, 16 k-points, spin-polarised): 14 s on 16 vCPUs (Intel Xeon).", "r²SCAN+rVV10 relaxation, 3 runs (64 atoms): from 19 s (24 k-points, 2 steps) to 43 s (16 k-points, 13 steps) on 16 vCPUs (Intel Xeon), summing to 94 s.", "r²SCAN+rVV10 single point with band energies, 3 runs (64 atoms, 24 k-points): from 10 s (bands at 17 k-points) to 25 s (bands at 71 k-points) on 16 vCPUs (Intel Xeon), summing to 51 s.", "Together these used 45 vCPU-minutes."]}}